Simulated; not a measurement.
{"property": "capture of carriers at a defect's level", "host": "β-Si₃N₄", "formula": "Si3N4", "space_group": "P6_3/m", "defect": "Se on a site of N", "symbol": "Se_N", "level": "(0/-1)", "lies_on": "site 1 of N's 2 kinds (3 Si at a mean 1.73 Å in the crystal)", "series": ["Capture at the levels of Se_N in β-Si₃N₄", "Capture at the (0/-1) level of Se_N in β-Si₃N₄, alone and with a neighbouring defect", "Capture at the (0/-1) level of defects on a site of N in β-Si₃N₄", "Capture at the (0/-1) level of Se on an anion's site, in several hosts"], "method": "Every value is calculated by DFT, and not measured, in our plane-wave PAW DFT code. Each is under its method's name: the screened hybrid HSE06; DD-r²SCAN, which is r²SCAN with a share of 1/ε∞ = 0.248 of unscreened exact exchange; the middle-range hybrid HISS; or plain r²SCAN, whose gap is too narrow. The cell has 168 sites, on r²SCAN's lattice, with one mean-value k-point and smooth cutoffs centred on 480 eV (HSE06 and HISS) and 510 eV (DD-r²SCAN and r²SCAN). Each charge's start came from a search of many sites, shapes and spins in r²SCAN and HSE06. HSE06 relaxed those starts. To find two states that a downhill path joins, one charge's structure is then given the other charge and relaxed. Each method relaxed both states at those spins, and followed each along the line through the minima, with closed shells kept unpolarised. Lower electronic states were searched for at both minima's structures, and not at the other points. The points take a looser SCF tolerance than the default, which moved a test's energy by under 0.2 meV. Where the carrier leaves its orbital on the defect, the difference of the two curves is extended as a straight line. Levels have Kumagai and Oba's correction (Phys. Rev. B 89, 195205), and count from that method's own band edges. The ions beyond the cell are added, as a second vibration that a point charge displaces, to the relaxation energies, Huang–Rhys factors, light, barriers and cross-sections. Cross-sections follow Alkauskas, Yan and Van de Walle (Phys. Rev. B 90, 075202), on each method's anharmonic curves. All take HSE06's electron–phonon coupling with the bands within 26 meV of the edge, uncorrected for the cell's charge, and a point charge's Sommerfeld factor at HSE06's harmonic mean mass. That analysis is by our own code. There is no spin–orbit coupling, dispersion term, vibrational entropy or narrowing of the gap by vibrations.", "lab_check": {"result": "This kind missed most of the marks that were set before it was compared with measurements. Only its levels passed. The figures are HSE06's, mostly for Si, Ge and GaN, and no gate oxide or silicon nitride was checked.", "levels": "Passed in HSE06 and DD-r²SCAN, and missed in the other two. 55 of 57 were found, and missed by 0.13 eV on average (10% of the gap), and by up to 0.67. DD-r²SCAN's missed by 0.13, HISS's by 0.18 and r²SCAN's by 0.28. Differences within a host missed by 0.14 eV, which is 90% of their mean size, though those over 0.2 eV had the right sign in 93% of pairs. The only three in oxides (Ga₂O₃ and ZnO) were all about 0.4 eV too shallow (34 to 71% of their depth). HSE06's gaps of GaN and AlN are 8% too narrow, and the other hybrids' 5 to 16% too wide. Oxides' gaps may be further off.", "relaxation_energies": "Missed. 20 were too large by 0.17 eV on average (53% of the measured mean), as an offset and not a factor, and the other hybrids' were larger still. In GaN about 0.07 eV of that comes from how the measured ones are defined. Changes within a host were good to 28%, and those over 0.1 eV had the right sign in 96% of pairs. Ten phonon energies were 37% too low, largely as they leave out the ions beyond the cell.", "light": "Missed. All 16 energies were too low, by 0.45 eV on average (17%; DD-r²SCAN's missed by 12% and HISS's by 11%) and by up to 1.3 in ZnO, though changes over 0.2 eV within a host all had the right sign. Ten widths in GaN were within 11% on average, but their order was unreliable.", "cross_sections": "Missed badly. 30 of 44 got a value. The 16 that release under three times their relaxation energy were off by a median factor of 10, and by up to 10⁵. The other 14 were off by a median factor of about 6,000, and by up to 10¹⁰ or more, nearly all too low, as were all 7 at attractive centres.", "barriers": "Missed. The cross-sections' own had a value for only 11, which missed by 0.02 eV on average, or as much as their size. Of the 16 classical barriers on the curves, 8 were under 0.1 eV, and the rest were 0.12 to 2.3 eV. So a high barrier or a small cross-section here doesn't show that the real capture is slow."}, "known_error": "A random sample, of 69 levels of 25 defects, was repeated in HSE06 in a cell about twice as large, at one k-point. In gaps over 2 eV the levels moved by 0.3% of the gap on average, the relaxation energies by 1.5% of their mean and the barriers by 5% of theirs. In narrower gaps those were 1.3%, 7% and 27%, the last mostly in a few cases. Cross-sections typically moved under twofold, but at worst by over 10⁵ (in Ge). By the later, fuller set of those repeats, about one in nine distances between the minima, and one in seven Huang–Rhys factors, moved by 10% or more. Searching 26 crossings in all coordinates changed their barriers by about 20% of their mean, and lowered 5 by over 0.1 eV. In a small cell, VASP's HSE06 repeated 172 sums of the two relaxation energies to 0.3% of their mean in the wider gaps, and to 0.5% in the narrower. In one more it ended in another electronic state, and was 55% higher. A barrier that rests on an extended curve is rough. Searching 47 defects again, with three times the random moves, found a state that was over 0.1 eV lower at 5 of their 154 stable charges (3%), all in oxides.", "definitions": "Q is the mass-weighted distance along the straight line from the higher charge's minimum (x = 0) to the lower's (x = 1). A charge's relaxation energy is its energy at the other's structure above its own minimum. Its phonon energy is from the cell's curvature along Q about that minimum, and its Huang–Rhys factor counts the phonons in its relaxation. A barrier on the curves is the least classical energy at which the two states meet, with the carrier at its band's edge. Tunnelling or a crossing off the line can make a real activation energy far lower, and a repulsive centre's field adds to it. Marcus's is (released − λ)²/4λ, for the mean relaxation energy λ, where the two are within twofold. A capture is inverted if it releases more than the final charge's relaxation energy. Light's energies are vertical ones, between the level and that band's edge. They're given where they lie in the gap and both charges keep the carrier on the defect, and don't show that it glows. A width is at half height, for a Gaussian. It takes one vibration along the line for all those in the cell, and so is narrower than they would give wherever soft and stiff ones both take part. A cross-section is for direct capture by many phonons alone, into one final structure, and is the coefficient over √(3kT/m), with the density-of-states mass. It leaves out capture through excited or hydrogen-like states, other vibrations, Auger capture and light, so a real one can be far larger. The carrier is taken to be in its band, though many oxides trap holes by themselves. A host's atom between the sites, with an empty site beside it, has sometimes just swung aside by about 1 Å, with its bonds whole. A small v is a vacancy.", "notes_with_values_in_HSE06_unless_they_name_another_method": ["Some of these results are doubtful; see the notes after them."], "band_gap_eV": {"HSE06": 5.77, "DD-r²SCAN": 6.95, "HISS": 6.62, "r²SCAN": 4.99}, "level_above_valence_band_eV": {"HSE06": 3.56, "DD-r²SCAN": 4.32, "HISS": 4.28, "r²SCAN": 3.01}, "distance_between_the_minima_u½Å": {"HSE06": 2.24, "DD-r²SCAN": 2.22, "HISS": 2.25, "r²SCAN": 2.18}, "longest_move_of_an_atom_Å": {"HSE06": 0.38, "DD-r²SCAN": 0.38, "HISS": 0.38, "r²SCAN": 0.36}, "part_of_each_relaxation_energy_from_ions_beyond_the_cell_eV": 0.21, "states": [{"charge": 0, "net_spin_μB": 1, "structure_in_HSE06": "One Si lies between the sites, with 3 N at 1.74 to 1.76 Å and 1 Se at 2.75 Å. One Se lies on a 3-fold site of N, with 3 Si at 2.15 to 2.75 Å and 1 N at 2.75 Å. A 4-fold site of Si is empty, 1.27 Å from the Si and 1.48 Å from the Se. Those two atoms are 2.75 Å apart.", "relaxation_energy_eV": {"HSE06": 1.26, "DD-r²SCAN": 1.32, "HISS": 1.36, "r²SCAN": 1.21}, "phonon_energy_meV": {"HSE06": 41, "DD-r²SCAN": 42, "HISS": 42, "r²SCAN": 41}, "Huang_Rhys_factor": {"HSE06": 27.0, "DD-r²SCAN": 28.0, "HISS": 29.0, "r²SCAN": 26.0}}, {"charge": -1, "net_spin_μB": 0, "structure_in_HSE06": "One Si lies between the sites, with 3 N at 1.83 to 1.90 Å. One Se lies 0.31 Å from a 3-fold site of N, with 2 Si at 2.14 to 2.16 Å and 1 N at 2.68 Å. A 4-fold site of Si is empty, 1.65 Å from the Si and 1.42 Å from the Se. Those two atoms are 3.06 Å apart.", "relaxation_energy_eV": {"HSE06": 1.38, "DD-r²SCAN": 1.43, "HISS": 1.47, "r²SCAN": 1.31}, "phonon_energy_meV": {"HSE06": 46, "DD-r²SCAN": 47, "HISS": 47, "r²SCAN": 46}, "Huang_Rhys_factor": {"HSE06": 27.0, "DD-r²SCAN": 28.0, "HISS": 28.0, "r²SCAN": 26.0}}], "electron_capture": {"reaction": "Se_N(0) + e⁻ → Se_N(-1)", "centre": "neutral", "energy_released_eV": {"HSE06": 2.2, "DD-r²SCAN": 2.63, "HISS": 2.35, "r²SCAN": 1.97}, "barrier_on_the_curves_eV": {"r²SCAN": 0.09}, "Marcus's_barrier_eV": {"HSE06": 0.15, "DD-r²SCAN": 0.29, "HISS": 0.15, "r²SCAN": 0.1}, "emitted_light_eV": {"HSE06": 0.82, "DD-r²SCAN": 1.2, "HISS": 0.88, "r²SCAN": 0.66}, "its_width_at_0_K_eV": {"HSE06": 0.64, "DD-r²SCAN": 0.66, "HISS": 0.67}, "absorbed_light_that_frees_the_carrier_eV": {"HSE06": 3.47, "DD-r²SCAN": 3.94, "HISS": 3.71, "r²SCAN": 3.19}, "direct_multiphonon_cross_section_at_300_K_cm²": {"HSE06": 1.6e-16, "DD-r²SCAN": 9.4e-18, "HISS": 1.3e-16, "r²SCAN": 3.7e-16}, "its_range_among_the_hybrids_in_decades": 1.2, "in_HSE06": {"coupling_eV_per_u½Å": 0.018, "coupling_taken_at": "Se_N(-1)", "Sommerfeld_factor_at_300_K": 1.0, "coefficient_at_300_K_cm³_per_s": 2.2e-09, "cross_section_cm²": {"150 K": 1.3e-16, "450 K": 2.2e-16}, "its_activation_energy_near_300_K_eV": 0.02}}, "hole_capture": {"reaction": "Se_N(-1) + h⁺ → Se_N(0)", "centre": "attractive", "energy_released_eV": {"HSE06": 3.56, "DD-r²SCAN": 4.32, "HISS": 4.28, "r²SCAN": 3.01}, "barrier_rests_on_an_extended_curve_in": "HSE06, DD-r²SCAN, HISS and r²SCAN", "Marcus's_barrier_eV": {"HSE06": 0.95, "DD-r²SCAN": 1.58, "HISS": 1.45, "r²SCAN": 0.61}, "emitted_light_eV": {"HSE06": 2.3, "DD-r²SCAN": 3.01, "HISS": 2.92, "r²SCAN": 1.8}, "its_width_at_0_K_eV": {"HSE06": 0.61, "DD-r²SCAN": 0.63, "HISS": 0.64, "r²SCAN": 0.6}, "absorbed_light_that_frees_the_carrier_eV": {"HSE06": 4.94, "DD-r²SCAN": 5.75, "HISS": 5.75, "r²SCAN": 4.33}, "doubts_on_the_cross_section": "An attractive centre often captures much faster through its hydrogen-like states.", "direct_multiphonon_cross_section_at_300_K_cm²": {"HSE06": 2.5e-22, "DD-r²SCAN": "under 1e-24", "HISS": "under 1e-24", "r²SCAN": 2.4e-19}, "in_HSE06": {"coupling_eV_per_u½Å": 0.041, "coupling_taken_at": "Se_N(0)", "Sommerfeld_factor_at_300_K": 21.0, "coefficient_at_300_K_cm³_per_s": 2.9e-15, "cross_section_cm²": {"150 K": 1e-22, "450 K": 1.4e-21}, "its_activation_energy_near_300_K_eV": 0.08}}, "agreement_between_methods": {"the_level_lies": {"in the gap's upper half": "HSE06, DD-r²SCAN, HISS and r²SCAN"}, "the_lower_barrier_on_the_curves_is": {"the electron's": "HSE06, DD-r²SCAN, HISS and r²SCAN"}, "the_electron's_capture_is": {"inverted": "HSE06, DD-r²SCAN, HISS and r²SCAN"}, "the_hole's_capture_is": {"inverted": "HSE06, DD-r²SCAN, HISS and r²SCAN"}, "range_of_λ_among_the_hybrids_as_percent_of_its_mean": 7}, "atoms_in_HSE06": {"orbital_that_takes_the_carrier": "By Löwdin's projections at x = 0.5 and one k-point, which can make like atoms differ, it has 65% on Si1 (mostly p) and 7% on N1 (mostly p), and 2% on the half of the atoms that is furthest from the defect.", "bonds_and_near_distances_that_change_most_Å_from_0_to_-1": ["Si1–Se1 2.747 → 3.055", "N3–Si1 1.765 → 1.902", "N2–Si1 1.765 → 1.902", "N1–Si1 1.743 → 1.835", "Si5–N2 1.737 → 1.714", "N3–Si4 1.737 → 1.714"], "columns": "atom | place at x = 0, in Å from the defect's middle | move to x = 1, in Å | moments at x = 0 and 1, in μB | Bader charges likewise", "nearest_atoms": ["Si1 | 1.19 0.62 0.00 | 0.28 0.25 0.00 | 0.52 0.00 | 2.39 1.68", "Se1 | -1.27 -0.61 0.00 | 0.05 0.02 0.00 | 0.00 0.00 | -1.38 -1.34", "N1 | -0.05 1.85 0.00 | -0.04 -0.01 0.00 | 0.08 0.00 | -2.40 -2.40", "N2 | 1.14 -0.31 -1.50 | 0.02 0.03 0.02 | 0.06 0.00 | -2.39 -2.37", "N3 | 1.14 -0.31 1.50 | 0.02 0.03 -0.02 | 0.06 0.00 | -2.39 -2.37", "Si2 | -1.73 -2.70 0.00 | 0.00 0.03 0.00 | 0.00 0.00 | 3.08 3.07", "Si3 | -3.13 0.49 0.00 | 0.03 -0.02 0.00 | 0.00 0.00 | 3.08 3.06", "N4 | 3.37 -0.75 0.00 | 0.05 -0.09 0.00 | 0.05 0.00 | -2.38 -2.39", "Si4 | 0.12 0.01 2.86 | 0.02 0.00 -0.04 | 0.01 0.00 | 3.18 3.17", "Si5 | 0.12 0.02 -2.86 | 0.02 0.00 0.04 | 0.01 0.00 | 3.18 3.17", "N5 | 3.66 3.48 0.00 | 0.03 0.05 0.00 | 0.02 0.00 | -2.40 -2.40"]}, "curves_in_HSE06": {"columns": "x | Q in u½Å | the cell's energy in eV above its own minimum, of Se_N(0) | of Se_N(-1). Brackets mark a point that the curve leaves out, as one charge's electrons are changing their state there or before it, and a dash one that wasn't obtained.", "points": ["-1.83 | -4.11 | 2.502 | –", "-1.27 | -2.86 | 1.363 | (4.221)", "-0.80 | -1.79 | 0.575 | 3.150", "-0.37 | -0.82 | 0.130 | 2.049", "0.00 | 0.00 | 0.000 | 1.174", "0.25 | 0.56 | 0.064 | 0.681", "0.50 | 1.12 | 0.261 | 0.309", "0.75 | 1.68 | 0.593 | 0.078", "1.00 | 2.24 | 1.056 | 0.000", "1.34 | 3.00 | 1.860 | 0.140", "1.70 | 3.80 | (2.764) | 0.591", "2.08 | 4.67 | – | 1.381", "2.51 | 5.62 | – | 2.569"]}, "host_crystal": {"primitive_cell_Å": ["0.0000 0.0000 -2.9061", "3.8027 -6.5865 0.0000", "-7.6055 0.0000 0.0000"], "supercell_matrix": [[0, 2, 1], [0, 1, -1], [-4, -1, 0]], "nearest_image_Å": 13.2, "means_over_directions_in_r²SCAN": {"optical_permittivity": 4.02, "static_permittivity": 7.75, "mean_longitudinal_optical_phonon_meV": 130}, "masses_of_one_band_and_valley_in_HSE06": {"electron": {"density_of_states": 0.71, "harmonic_mean": 0.47}, "hole": {"density_of_states": 1.0, "harmonic_mean": 0.96}}}, "notes_on_the_results": {"notes_with_values_in_HSE06_unless_they_name_another_method": ["Se_N(0) is never the lowest charge (a negative U), by at least 0.27 eV: +1 and -1 are equal at 3.83 eV from the valence band's edge, though their lowest states and its own aren't all on one kind of site."]}, "run_times": ["HSE06 relaxation and search for lower electronic states in our DFT code, 3 runs (168 atoms): 16 to 21 s each on one H200.", "HSE06 in our DFT code: both charges' relaxations, the points of both curves, and the searches for lower electronic states (168 atoms): 120 s on one H200.", "HSE06 relaxation of the perfect supercell, and band edges in the primitive cell, in our DFT code (168 atoms): 27 s on one H200.", "HSE06 electron–phonon couplings with the band edges in our DFT code (168 atoms): 97 s on one H200.", "DD-r²SCAN in our DFT code: both charges' relaxations, the points of both curves, and the searches for lower electronic states (168 atoms): 192 s on one H200.", "DD-r²SCAN relaxation of the perfect supercell, and band edges in the primitive cell, in our DFT code (168 atoms): 17 s on one H200.", "HISS in our DFT code: both charges' relaxations, the points of both curves, and the searches for lower electronic states (168 atoms): 167 s on one H200.", "HISS relaxation of the perfect supercell, and band edges in the primitive cell, in our DFT code (168 atoms): 37 s on one H200.", "r²SCAN in our DFT code: both charges' relaxations, the points of both curves, and the searches for lower electronic states (168 atoms): 416 s on 32 vCPUs (AMD EPYC).", "r²SCAN relaxation of the perfect supercell, and band edges in the primitive cell, in our DFT code (168 atoms): 12 s on 32 vCPUs (AMD EPYC)."]}